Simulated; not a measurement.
{"fragment": "Mo(N(CH3)2)4", "formula": "MoC8H24N4", "covered_by": "N(CH3)2*, 6 in the cell, or 3.6 a nm²", "face": "tetragonal MoSi₂(112)", "about": "Part of a network of reactions for the thermal atomic layer deposition of MoSi2 on itself. The slab was cut from the crystal at rev-vdW-DF2's lattice (a = 3.215, c = 7.867 Å), and is 8.3 Å thick, with its lowest 57% of atoms held and Si outermost. In rev-vdW-DF2 it had the lowest surface energy of 19 endings of 9 low-index faces that aren't polar, each in its smallest cell, at chemical potentials midway between those of the film's equilibria with its two neighbouring solids. In rev-vdW-DF2's tests of this slab with Cl, CO and an adatom, a finer k-mesh than the energies' moved an energy of adsorption by up to 0.02 eV (1.8%), a wider cell (where the site was the same) by 0.03 eV (2.3%), and more held layers by 0.09 eV (7.4%), where the percentages are of those energies' mean size. Its outer atoms shift off their symmetric places, in patterns that lie within 0.02 eV a cell of one another. The film is taken to be this form of the crystal, though it may grow in another, or be amorphous.", "method": "Plane-wave PAW DFT in our DFT code. rev-vdW-DF2 made the structures and vibrations, from starts that learned potentials proposed, and r²SCAN+rVV10, optB88-vdW and RPBE are single points on those structures. optB88-vdW is close kin to rev-vdW-DF2, so their agreement shows little. RPBE has no dispersion, so it binds large fragments too weakly, to the slab and to each other. A star marks what is adsorbed. Energies are electronic, with no zero-point energy unless they say so. PET-MAD ran with D3 dispersion. The slab is Mo32Si80, with its lowest 64 atoms held, in a cell of 1.65 nm² by 32.5 Å, with a dipole correction. Its k-mesh is 2×2 shifted for structures and 2×2 shifted for energies, which are extrapolated from a Gaussian smearing of 0.2 eV. Each energy had a search for lower electronic states. rev-vdW-DF2's also tested for a magnet, and the other methods have spin only where it found one. In a bond or a structure the slab's atoms are marked (s) and the layer's (l), and z is from the slab's highest atom under the layer alone. Atoms count as bonded within 1.22 times the sum of their covalent radii plus 0.1 Å, and hollows of different stacking aren't told apart. Wavenumbers are with the slab held still, so by the reduced mass the stretch of a bond to one of its atoms is too low, by up to about half where that atom is much the lighter. The layer is held still too, so the stretch of a heavy atom's bond to one of its light atoms can be several times too low. The layer's copies are spectators, and whatever the equation names is added to them. Every structure has that same count, which stay whole on the slab but are arranged anew, and its energy is taken against the layer alone, as its own search arranged it, which needn't be the lowest way. What is added can squeeze the spectators into the rest of a small cell, which can cost more than on a wide face at this coverage. Only a metal atom that is added, bare or in a complex, may bond to spectators, and not if one of its ligands is their like. Any other bond to one counts as another species, and so as another step. Whether such a layer would form, or last at a process's temperature, isn't tested here.", "the_layer_alone_in_rev-vdW-DF2": {"copies_by_their_bonds": {"N to 1 Si": 6}}, "known_errors": ["Against 9 binding energies of H, O and small molecules on Ru, Rh and Ir, derived from measurements, the mean absolute error was 0.33 eV (29% of the mean size) in rev-vdW-DF2, 0.49 (43%) in r²SCAN+rVV10, 0.33 (29%) in optB88-vdW and 0.29 (25%) in RPBE. In rev-vdW-DF2, all of them were too strong. RPBE's error is mostly that of NH₃ and two alkanes, which it binds too weakly or not at all. In rev-vdW-DF2, 7 differences between them of over 0.2 eV (0.61 on average) were 25% off, and 100% had the right sign. So rev-vdW-DF2 missed our pass mark (0.2 eV and 25%, with differences under 50% off and 85% right in sign). Trends between faces are barely tested. No measured case had a halogen, a precursor or a large ligand, or was on Mo or a compound.", "In all 26 whole reactions that were checked against tabulated enthalpies (of metal halides, carbonyls and RuO₄), all four methods put the way from the gaseous precursor to the film too far uphill, by a mean 1.6 to 1.9 eV a molecule (47% to 57% of the mean size). Their spread doesn't show this error, and how it's shared among the steps is unknown.", "That check is of clean faces. Among spectators only two values were checked, water's binding among O on Ru and CO's barrier to burning among O on Rh (with 0.44 of a layer, against the measured 0.5), and the mean absolute error was 0.18 eV (20% of the mean size) in rev-vdW-DF2, 0.33 (37%) in r²SCAN+rVV10, 0.18 (21%) in optB88-vdW and 0.27 (30%) in RPBE. These are too few for a pass.", "A lower arrangement may exist. A fragment that is no step's reactant has seldom had such a start.", "Of 161 random states and tops on covered faces, a search twice as long from another seed found one lower by over 0.1 eV for 29 (18%), by 1.12 eV at most, and only a higher one for 25. It found one for 1 of the 2 that had none.", "In 14 random cases with no spin in the narrower cells, VASP's r²SCAN+rVV10 gave the saddles' heights over their two ends within 0.008 eV of this program's on average (1.0% of their mean size), and 0.04 eV at worst."], "search": "The learned potential PET-MAD relaxed 56 starts, and then 48 changes to the lowest. The starts brought the free molecule down onto the layer or into a hole in it, or took its poses from the clean face, so a lower form may lie behind a barrier. One more had DFT's state on the clean face, held while the spectators settled. Another learned potential relaxed the lowest again. DFT relaxed 5 of the proposed structures.", "reaction": "Mo(N(CH3)2)4(g) → Mo(N(CH3)2)4*", "its_energy_eV": {"covered": {"rev-vdW-DF2": -0.73, "r²SCAN+rVV10": -0.81, "optB88-vdW": -0.97, "RPBE": 0.31, "range": "1.28 eV, 182% of their mean size (0.24 eV without RPBE)", "signs": "differ, but only by RPBE's"}, "clean": {"rev-vdW-DF2": -3.15, "r²SCAN+rVV10": -3.42, "optB88-vdW": -3.19, "RPBE": -0.29}}, "rise_from_the_clean_face_eV": {"rev-vdW-DF2": 2.42, "r²SCAN+rVV10": 2.61, "optB88-vdW": 2.22, "RPBE": 0.61, "range": "2.00 eV, 102% of their mean size (0.39 eV without RPBE)", "signs": "agree"}, "in_rev-vdW-DF2": {"bonded": "it lies clear of the slab", "bonded_on_the_clean_face": "Mo to 1 Mo and 3 Si; N to 1 Si (×2)", "bonds_to_the_slab_Å": "none, and the nearest contact is 3.51 Å", "own_bonds_Å": {"Mo1–N6": 1.94, "C2–N6": 1.46, "N6–C7": 1.46, "Mo1–N15": 1.95, "C11–N15": 1.46, "N15–C16": 1.46, "Mo1–N24": 1.94, "C20–N24": 1.46, "N24–C25": 1.46, "Mo1–N33": 1.94, "C29–N33": 1.46, "N33–C34": 1.46}, "bader_charge_e": 0.25, "bader_charges_e": {"Mo1": 1.85, "C2": 0.32, "N6": -1.06, "C7": 0.32, "C11": 0.33, "N15": -1.06, "C16": 0.33, "C20": 0.33, "N24": -1.06, "C25": 0.32, "C29": 0.32, "N33": -1.06, "C34": 0.33}, "work_function_eV": {"the_layer_alone": 3.75, "with_it": 2.89}, "moment_of_the_cell_μB": 0.28, "wavenumbers_cm-1": "28 35 43 50 57 61 84 88 89 95 101 104 112 119 128 160 166 199 208 211 215 217 218 227 250 250 272 276 280 288 330 338 341 353 359 539 559 560 571 917 919 928 934 1013 1017 1018 1021 1048 1052 1053 1057 1092 1095 1105 1108 1123 1133 1134 1147 1221 1221 1224 1226 1376 1379 1381 1381 1400 1401 1404 1405 1415 1420 1422 1427 1431 1433 1434 1435 1436 1438 1439 1442 1449 1450 1454 1455 2864 2866 2869 2871 2871 2874 2876 2880 2900 2905 2907 2911 2917 2917 2919 2923 2994 2999 3004 3007 3008 3008 3039 3040", "to_the_nearest_spectators_Å": ["H10–H(l) 2.28", "H31–H(l) 2.34", "H4–H(l) 2.46"], "structure_Å": "Mo1 0.00 0.00 6.39; C2 1.53 0.67 3.88; H3 1.21 -0.35 3.65; H4 2.62 0.74 3.71; H5 1.04 1.36 3.16; N6 1.21 1.01 5.26; C7 1.63 2.37 5.61; H8 1.34 2.61 6.64; H9 2.73 2.46 5.53; H10 1.19 3.12 4.93; C11 -0.47 0.07 9.35; H12 -0.20 -0.85 9.90; H13 -1.49 -0.04 8.97; H14 -0.45 0.91 10.08; N15 0.46 0.34 8.25; C16 1.83 0.46 8.72; H17 2.51 0.63 7.87; H18 2.17 -0.44 9.26; H19 1.93 1.32 9.42; C20 -2.76 -0.03 5.14; H21 -2.35 -0.95 4.72; H22 -3.74 -0.27 5.61; H23 -2.96 0.68 4.31; N24 -1.85 0.54 6.13; C25 -2.36 1.79 6.68; H26 -3.32 1.63 7.19; H27 -2.53 2.54 5.88; H28 -1.65 2.21 7.41; C29 1.53 -2.48 5.70; H30 2.27 -1.70 5.50; H31 1.45 -3.12 4.80; H32 1.89 -3.11 6.53; N33 0.23 -1.89 6.01; C34 -0.77 -2.90 6.32; H35 -0.95 -3.56 5.44; H36 -0.45 -3.55 7.16; H37 -1.73 -2.44 6.60; H(l) 0.26 3.61 2.91; H(l) 0.96 -4.17 2.77; H(l) 4.56 2.01 2.88"}, "notes": ["Mo(N(CH3)2)4* is bound differently on the clean face (Mo to 1 Mo and 3 Si; N to 1 Si (×2)), so the two faces' values are of unlike states."], "doubts": ["Some of these results are doubtful; see the notes after them."], "notes_on_the_results": {"doubts": ["In rev-vdW-DF2 1 of 6 starts of Mo(N(CH3)2)4* on the clean face didn't stay as they were. The lowest of those became Mo(N(CH3)2)3* + N(CH3)2*, 0.16 eV below the given state, which may be short-lived."]}, "run_times": ["a search for a fragment's layers with the learned potential PET-MAD (229 atoms): 10,271 s on 16 vCPUs (AMD EPYC).", "anneals by molecular dynamics, and relaxations with a learned potential, and not DFT (166 atoms): 111 s on one shared H100.", "relaxations with a learned potential, and not DFT, 2 runs (166 to 203 atoms): 2 to 4 s each on one shared H100.", "rev-vdW-DF2 relaxation of a slab in our DFT code, 9 runs (166 to 203 atoms): 361 to 1,354 s each on 16 vCPUs (AMD EPYC, Intel Xeon).", "rev-vdW-DF2 single point on a slab in our DFT code, with a search for lower electronic states, 4 runs (166 to 203 atoms): 54 to 508 s each on 16 vCPUs (AMD EPYC).", "a search for a fragment's poses with the learned potential PET-MAD (149 atoms): 2,435 s on 16 vCPUs (AMD EPYC).", "a search for a fragment's poses among spectators with the learned potential PET-MAD (203 atoms): 2,133 s on 16 vCPUs (AMD EPYC).", "a search for spectators' places around a held fragment with the learned potential PET-MAD (203 atoms): 387 s on 16 vCPUs (Intel Xeon).", "r²SCAN+rVV10 single point on a slab in our DFT code, with a search for lower electronic states, 2 runs (166 to 203 atoms): 211 to 757 s each on 16 vCPUs (AMD EPYC).", "optB88-vdW single point on a slab in our DFT code, with a search for lower electronic states, 2 runs (166 to 203 atoms): 65 to 491 s each on 16 vCPUs (AMD EPYC).", "RPBE single point on a slab in our DFT code, with a search for lower electronic states, 2 runs (166 to 203 atoms): 56 to 311 s each on 16 vCPUs (AMD EPYC).", "rev-vdW-DF2 force constants of an adsorbate by finite differences in our DFT code, 7 runs (203 atoms): 2,041 to 3,282 s each on 16 vCPUs (AMD EPYC)."]}